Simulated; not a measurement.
{"formula": "Ni2Pt", "space_group": "Cmcm", "property": "relaxed structure and formation energy", "method": {"name": "r²SCAN", "program": "dft", "known_error": "On magnetic metals in our tests, it missed measured formation enthalpies by 0.08 eV per atom and volumes by 2% on average. Its competing phases and elements may have used one too. Put on one zero, their energies agreed within 0.13 meV per atom in nine of ten, but about one magnetic run in fifty ended in another state."}, "notes": ["A learned potential took the relaxation's first steps, and DFT finished it. No distortion of lower symmetry was looked for, except any that an order of spins or orbitals brings, so the crystal may be unstable against one.", "The values with spin–orbit coupling rest on a further run, with no atom moved and the spins started along c. All the others leave it out.", "The hull is built from a list of measured and predicted phases of these elements, in the same method. Most of those were relaxed by a learned potential and then loosely by DFT, which in a few left the potential's cell as it was.", "In our tests the cohesive energies of 22 transition metals missed by 0.4 eV per atom on average, and a compound carries its elements' errors in proportion.", "The states at the Fermi level are averaged over about 0.1 eV.", "A label such as Ni1 counts that element's sites, in the structure's order.", "The formation energy is relative to ferromagnetic fcc Ni and fcc Pt.", "Our list of phases has no other structure of this formula, so none was compared.", "r²SCAN can give a metal moments that are too large, or that the real one lacks, and can choose the wrong order."], "structure": {"cell": {"a": 3.616, "b": 11.018, "c": 3.703}, "sites": [["Ni", "4c", 0, 0.0881, 0.25], ["Ni", "4c", 0, 0.749, 0.25], ["Pt", "4c", 0, 0.4113, 0.25]], "relaxed_in": "r²SCAN", "before_relaxation": {"source": "a calculated one from the Alexandria database", "space_group": "Cmcm", "cell": {"a": 3.65, "b": 11.117, "c": 3.737}, "sites": [["Ni", "4c", 0, 0.0875, 0.25], ["Ni", "4c", 0, 0.7493, 0.25], ["Pt", "4c", 0, 0.4115, 0.25]]}}, "values": {"formation_energy_eV_per_atom": -0.097, "energy_above_hull_meV_per_atom": 7, "cohesive_energy_eV_per_atom": 5.09, "band_gap_eV": 0.0, "states_at_fermi_level_per_eV_per_atom": 1.1, "unenhanced_sommerfeld_coefficient_mJ_per_K2_per_mol_of_atoms": 2.59, "density_g_per_cm3": 14.07, "volume_Å3_per_atom": 12.29, "magnetic_order": "ferromagnetic", "kind_of_order_is_decided_in_this_method": true, "net_moment_μB_per_formula_unit": 1.98, "formation_energy_with_spin_orbit_eV_per_atom": -0.092, "band_gap_with_spin_orbit_eV": 0.0, "states_at_fermi_level_with_spin_orbit_per_eV_per_atom": 1.14, "dimensions_of_bonding": 3, "is_polar": false, "nearest_neighbours_Å": {"Ni–Ni": 2.53, "Ni–Pt": 2.54}, "neighbours": {"Ni1": "6 Ni (2 at 2.53, 2 at 2.58 and 2 at 2.68 Å) and 6 Pt (4 at 2.59 and 2 at 2.66 Å) [cuboctahedron]", "Ni2": "8 Ni (2 at 2.53, 2 at 2.58 and 4 at 2.59 Å) and 4 Pt (2 at 2.54 and 2 at 2.56 Å) [cuboctahedron]", "Pt": "10 Ni at 2.54 to 2.66 Å and 2 Pt at 2.69 Å [cuboctahedron]"}, "lowest_mixture_of_other_formulas": [{"formula": "Ni3Pt", "space_group": "Pm-3m", "share_of_atoms": 0.667, "formation_energy_eV_per_atom": -0.09, "structure_is_from": "the Materials Project"}, {"formula": "NiPt", "space_group": "P4/mmm", "share_of_atoms": 0.333, "formation_energy_eV_per_atom": -0.132, "structure_is_from": "the Materials Project"}], "energy_above_that_mixture_meV_per_atom": 7}, "notes_on_the_results": {"notes": ["The relaxed crystal is itself among the listed phases, one from Alexandria."]}, "run_times": {"relaxation_and_ground_state": ["The learned potential PET-OMat, first guess at the structure, which DFT may not use (6 atoms): 11 s on 4 vCPUs (AMD EPYC).", "r²SCAN single point, 11 runs: from 10 s (6 atoms, 144 k-points, spin-polarised) to 48 s (6 atoms, 1,200 k-points, spin-polarised) on 4 vCPUs (AMD EPYC), summing to 4.6 min.", "r²SCAN single point, 21 runs (12 atoms, spin-polarised): from 9 s to 21 s (both of those: 288 k-points, light settings) on 16 vCPUs, summing to 4.7 min.", "r²SCAN relaxation, 4 runs (spin-polarised): from 11 s (6 atoms, 480 k-points, 5 steps) to 35 s (12 atoms, 245 k-points, 6 steps) on 16 vCPUs (AMD EPYC), summing to 89 s.", "r²SCAN single point, 5 runs (6 atoms, 576 k-points, spin-polarised, light settings): 46 s to 2.7 min each on 4 vCPUs (AMD EPYC), summing to 7.7 min.", "r²SCAN single point with band energies (6 atoms, 1,200 k-points, bands at 436 k-points, spin-polarised): 20 s on 16 vCPUs (AMD EPYC).", "r²SCAN single point with density of states (6 atoms, 288 k-points, 2,304-point k-mesh for the density of states, spin-polarised): 13 s on 16 vCPUs (AMD EPYC).", "r²SCAN+SOC single point with density of states (6 atoms, 288 k-points, 2,304-point k-mesh for the density of states): 93 s on 16 vCPUs (AMD EPYC).", "Together these used 3.0 vCPU-hours."]}}